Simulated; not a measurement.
{"formula": "La2PdAl3", "space_group": "R-3m", "property": "electric field gradients and quadrupole couplings", "method": {"name": "r²SCAN", "program": "our DFT code", "known_error": "In our tests on 74 crystals, 83 quadrupole couplings of various elements lay typically 10% from the measured ones, and within 25% four times in five, though small ones can be far off."}, "notes": ["The gradients are for atoms at rest. Vzz is the tensor's principal value of largest size. A coupling is the size of eQVzz/h, for the isotope's tabulated quadrupole moment Q (Stone, IAEA, INDC(NDS)-0833, 2021).", "The gradient at Pd is what is left of large parts that cancel. In our repeats of gradients over 0.3 × 10²¹ V/m² that passed our other checks, our DFT code's and VASP's sizes differed by over a quarter at 3 of 36 sites of Pd and 12 of 55 of Pt."], "caution": "Some of these results are doubtful; see the notes after them.", "values": {"sites": {"La": {"Vzz_1e21_V_per_m2": 8.09, "asymmetry": 0.0, "isotope": "139La", "quadrupole_coupling_size_MHz": 40.3, "highest_NQR_line_MHz": 8.64}, "Pd": {"Vzz_1e21_V_per_m2": -0.4, "asymmetry": 0.0, "isotope": "105Pd", "quadrupole_coupling_size_MHz": 6.43, "highest_NQR_line_MHz": 1.93}, "Al": {"Vzz_1e21_V_per_m2": 1.52, "asymmetry": 0.01, "Vzz_axis": "at 44° to its shortest bond (to Pd)", "isotope": "27Al", "quadrupole_coupling_size_MHz": 5.38, "highest_NQR_line_MHz": 1.61}}}, "structure": {"cell": {"a": 5.706, "c": 13.689}, "sites": [["La", "6c", 0, 0, 0.3775], ["Pd", "3a", 0, 0, 0], ["Al", "9d", 0.5, 0, 0.5]], "relaxed_in": "r²SCAN", "starting_structure": "a calculated one from the Alexandria database"}, "ground_state": {"method": "r²SCAN", "program": "our DFT code", "energy_above_hull_meV_per_atom": 22, "magnetic_order": "none"}, "notes_on_the_results": {"notes": ["Among the atoms of Al, Vzz lies along 3 different directions.", "By Löwdin's projections, Al's p orbital along the axis of Vzz holds 0.66 electrons, and the two across it 0.78 each on average. These counts move charge from anions to cations, so they compare only between sites with like neighbours, and to about 0.03 electron. In our tests an imbalance of under 0.2 electron followed the gradient poorly.", "At La and Pd, a coarser mesh of k-points may change the gradient by up to a quarter, or by 0.04 × 10²¹ V/m² where it is small.", "The remaining notes are on the crystal's structure and ground state.", "Another structure of this formula, one from Alexandria in space group P6_3/mmc, lies 7 meV per atom below the crystal."]}, "run_times": {"this_property": ["Our DFT code, r²SCAN single point with electric field gradients (6 atoms, 15×15×15 k-mesh): 11 s on 16 vCPUs (Intel Xeon).", "Our DFT code, r²SCAN single point with electric field gradients (6 atoms, 12×12×12 k-mesh): 18 s on 4 vCPUs (Intel Xeon).", "Our DFT code, r²SCAN single point (6 atoms, 9×9×9 k-mesh): 12 s on 4 vCPUs (Intel Xeon).", "Together these used 4.9 vCPU-minutes."]}}